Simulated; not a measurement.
{"formula": "BaNi", "space_group": "Cmcm", "property": "plasma frequency and Fermi velocity", "method": {"name": "r²SCAN", "program": "The DFT code and BoltzTraP2 26.3.1", "known_error": "In our tests on 28 metals, its plasma frequencies missed the measured ones by 13% in the median and were mostly too high, most of all in the magnets Fe and FeSn, at 1.7 and 2.6 times the measured."}, "notes": ["BoltzTraP2 interpolated the bands from 952 irreducible k-points. The sums over the Fermi surface are at 300 K, without spin–orbit coupling. The plasma frequency is Drude's, unscreened. All electrons are taken to have one mean free path λ, which isn't calculated. Correlations that make electrons heavier are left out.", "These are the figures of the magnetic order that is given, and can change much with that order."], "caution": "The crystal's structure or ground state is in some doubt; see the notes after the results.", "structure": {"cell": {"a": 4.357, "b": 14.395, "c": 4.27}, "sites": [["Ba", "4c", 0, 0.1215, 0.25], ["Ni", "4c", 0, 0.4744, 0.25]], "relaxed_in": "r²SCAN", "starting_structure": "a calculated one, made by putting other elements into a structure from the Materials Project or the Crystallography Open Database and relaxing it with the learned potential PET-OMat"}, "values": {"plasma_frequency_eV": 2.08, "rms_fermi_velocity_1e5_m_per_s": 3.42, "resistivity_times_mean_free_path_1e-16_ohm_m2": 41.2, "lowest_plasma_frequency_eV": 1.79, "highest_plasma_frequency_eV": 2.34, "resistivity_times_mean_free_path_along_best_axis_1e-16_ohm_m2": 30.2, "resistivity_times_mean_free_path_along_worst_axis_1e-16_ohm_m2": 60.5}, "ground_state": {"method": "r²SCAN", "program": "dft", "energy_above_hull_meV_per_atom": 94, "magnetic_order": "antiferromagnetic", "kind_of_order_is_decided_in_this_method": false}, "notes_on_the_results": {"notes": ["The plasma frequency is 2.34 eV along c, 2.07 along a and 1.79 along b, with a root mean square of 2.08. On their own k-mesh, these sums have 0.47 states per eV and atom at the Fermi level.", "The resistivity times λ is 30.2 × 10⁻¹⁶ Ω m² along c, 43.1 along a and 60.5 along b, with a harmonic mean of 41.2.", "The remaining notes are on the crystal's structure and ground state.", "The crystal's relaxation moved far from the starting structure.", "Another structure of this formula, one from OQMD in space group P6_3/mmc, lies 60 meV per atom below the crystal.", "The magnetic order is undecided, since the lowest states are too close to rank with confidence. DFT often gives a metal weak moments that the real one lacks, so this one's may not be real."]}, "run_times": {"this_property": ["r²SCAN single point with band energies, 8 runs (8 atoms, 832 k-points, spin-polarised): from 34 s (bands at 70 k-points) to 1.7 min (bands at 476 k-points) on 16 vCPUs, summing to 7.5 min.", "BoltzTraP2, band interpolation and Boltzmann transport, 4 runs (8 atoms): from 3 s (14 bands, 378 irreducible k-points) to 7 s (14 bands, 952 irreducible k-points) on 4 vCPUs (AMD EPYC), summing to 18 s.", "Together these used 2.0 vCPU-hours."]}}